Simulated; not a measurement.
{"formula": "Sc2Mg3Cu2", "space_group": "Cmmm", "property": "orbital make-up of the electronic states", "method": {"name": "r²SCAN, with Löwdin's projections of the states", "program": "our DFT code", "known_error": "In our tests on 61 crystals, our DFT code and VASP agreed within 0.05 eV on a centre and 1 point on a share nine times in ten, but another choice of orbitals often changes a share by 10 to 60% of itself, and typically moves a centre by 0.1 eV, or by 0.3 for an early metal's d and 0.7 for a metal's p."}, "notes": ["Our DFT code projects the states on free atoms' orbitals, made orthogonal by Löwdin's method, and our own script averages over energy, so counts and shares are approximate.", "A shell's centre is the mean energy of the middle 80% of its filled states, over all its element's atoms, and its marks are the means around their 10% and 90% points. Its count includes its share of the bonds, so a formally empty shell has one too.", "Energies are from the Fermi level, and states are counted down to −12 eV, or −17 for Sc 3d. A shell may have gaps between its marks, so its centre is a mean and needn't be a level. Weight in a distant band can pull a mark far out, and the centre too.", "Densities of states are of both spins, and are converged to about 5%, except beside narrow peaks and in dips. Those at the Fermi level are averaged over about 0.1 eV, so beside a steep edge they take in its tail.", "The d shell of Sc is wide enough to take in part of the neighbours' states, so its weight in the filled states and at the Fermi level can be too high."], "caution": "Some of these results are doubtful; see the notes after them.", "values": {"filled_shells": {"Sc 3d": {"electrons_per_atom": 2.0, "centre_eV": -1.74, "lower_mark_eV": -4.3, "upper_mark_eV": -0.2}, "Cu 3d": {"electrons_per_atom": 9.7, "centre_eV": -3.58, "lower_mark_eV": -4.2, "upper_mark_eV": -2.9}}, "states_at_the_fermi_level_per_eV_per_atom": 0.63, "mean_states_per_eV_per_atom_in_ranges_from_the_fermi_level": {"−1.5 to 0 eV": 0.49, "−0.3 to 0 eV": 0.51, "0 to 0.3 eV": 0.67, "0 to 1.5 eV": 0.72}, "shares_at_the_fermi_level_percent": {"Sc 3d": 51, "Cu 3d": 3, "the rest": 46}, "states_at_the_fermi_level_per_eV_per_atom_of_its_element": {"Sc 3d": 1.12, "Cu 3d": 0.07}}, "structure": {"cell": {"a": 4.231, "b": 19.991, "c": 3.259}, "sites": [["Sc", "4i", 0, 0.1775, 0], ["Mg", "2a", 0, 0, 0], ["Mg", "4j", 0, 0.4186, 0.5], ["Cu", "4j", 0, 0.2853, 0.5]], "relaxed_in": "r²SCAN", "starting_structure": "a calculated one from the Alexandria database"}, "ground_state": {"method": "r²SCAN", "program": "our DFT code", "energy_above_hull_meV_per_atom": 11, "magnetic_order": "none"}, "notes_on_the_results": {"notes": ["Within 1.5 eV of the Fermi level the density of states, per eV and atom and averaged over about 0.1 eV, is highest (1.08) at +0.70 eV. Within 1.5 eV of the Fermi level it is lowest (0.35) at −1.30 eV.", "The rest of the states lies in shells that aren't named, such as most elements' outer s, or in no orbital, as between the atoms. At the Fermi level it is so large that the named shells are a poor description. Most metals' empty p shells aren't projected on, so their neighbours' counts and shares take in part of that weight."]}, "run_times": {"this_property": ["Our DFT code, r²SCAN single point with density of states (7 atoms, 891 k-points, 5,120-point k-mesh for the density of states): 29 s on 16 vCPUs (AMD EPYC)."]}}